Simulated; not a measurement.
{"formula": "Li2AgCuBr4", "space_group": "Pmn2_1", "property": "refractive index and optical absorption", "method": {"name": "r²SCAN+rVV10 by independent particles, moved to HSE06's gap, without excitons, local fields, phonons or spin–orbit coupling", "program": "dft", "known_error": "In our tests on 54 crystals with direct gaps over 1.2 eV, it missed the refractive index measured below the gap by 3% on average, while Abbe numbers were about a quarter too high, and absorption near the edge was often only half the measured."}, "notes": ["The onsets share the error of HSE06's gap. In our tests on 80 compounds of Cu or Ag, HSE06 missed the measured gap by 0.35 eV on average, and was usually too narrow.", "The remaining notes are on the crystal's structure and ground state.", "r²SCAN binds monovalent Cu in halides too weakly against divalent Cu and the metal, by 0.3 to 0.5 eV for each Cu atom in our tests against measurement. So it makes the real CuCl, CuBr and CuI unstable, and halides with less Cu too stable.", "r²SCAN+rVV10 puts Cu's and Ag's filled d levels too high, so such a compound's gap is typically 1 to 2 eV too narrow, and can close."], "values": {"refractive_index_at_long_wavelengths": 1.83, "electronic_permittivity": 3.34, "refractive_index_at_589_nm": 1.87, "refractive_index_at_589_nm_by_polarisation": {"along a": 1.87, "along b": 1.86, "along c": 1.87}, "birefringence_at_long_wavelengths": 0.013, "birefringence_at_589_nm": 0.016, "abbe_number": 27, "onset_of_direct_absorption_at_1_per_μm_eV": 3.43, "onset_above_band_gap_eV": 0.09, "onset_of_direct_absorption_at_10_per_μm_eV": 4.92, "direct_absorption_at_589_nm_per_μm": 0, "efficiency_of_an_ideal_solar_cell_0.5_μm_thick_by_direct_absorption_percent": 1.6}, "structure": {"cell": {"a": 8.37, "b": 7.067, "c": 6.75}, "sites": [["Li", "4b", 0.2483, 0.1713, 0], ["Ag", "2a", 0, 0.3295, 0.4945], ["Cu", "2a", 0, 0.679, 0.994], ["Br", "2a", 0, 0.3467, 0.0968], ["Br", "2a", 0, 0.6877, 0.6341], ["Br", "4b", 0.2339, 0.8393, 0.1293]], "relaxed_in": "r²SCAN+rVV10", "starting_structure": "a calculated one from the Alexandria database"}, "ground_state": {"method": "r²SCAN+rVV10", "program": "dft", "energy_above_hull_meV_per_atom": 43, "magnetic_order": "none"}, "notes_on_the_results": {"notes": ["Every transition is moved up by 1.35 eV, which makes the least direct gap 3.34 eV, as in HSE06. That is also its band gap.", "The transition across r²SCAN+rVV10's least direct gap, at Γ, is weak: its Kane energy 2|p|²/m is 0.55 eV, as a mean over polarisations (1.7 along a, 0.00 along b and 0.00 along c). The first transition at that point whose mean Kane energy is 1 eV or more lies 1.98 eV higher.", "Some polarisation reaches 1 per μm at 3.36 eV, and at 3.46 eV all of them do, a spread of 0.10 eV. By axis, it is first reached at 3.36 eV along a, 3.46 eV along b and 3.46 eV along c.", "Up to 10 eV, the mean ε₂, smoothed by 0.1 eV, has peaks of 1.0 at 5.1 eV, 2.8 at 6.8 eV and 6.4 at 9.2 eV."]}, "run_times": {"this_property": ["HSE06 single point with band energies (16 atoms, 36 k-points, bands at 6 k-points): 45 s on 16 vCPUs (Intel Xeon).", "r²SCAN+rVV10 single point with independent-particle optics (16 atoms, 48 k-points, 24-point k-mesh for the optics, 145 bands, k·p interpolation between the k-points): 2.9 min on 4 vCPUs (Intel Xeon).", "r²SCAN+rVV10 single point with independent-particle optics (16 atoms, 48 k-points, 1 k-point for the optics, 28 empty bands): 86 s on 4 vCPUs (Intel Xeon).", "Together these used 29 vCPU-minutes."]}}